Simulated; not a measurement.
{"formula": "Ta4InSnC2", "space_group": "P-6m2", "property": "optical response and colour of a metal", "method": {"name": "r²SCAN", "program": "dft", "known_error": "In our tests on 21 metals, its reflectance near 633 nm missed the measured one by 4 percentage points in the median, but by 19 to 28 in copper, TiN and AuAl₂, and in an earlier test by 38 in VN."}, "notes": ["The spectrum is that of independent particles, without local fields or spin–orbit coupling. The free electrons' damping isn't calculated, but taken as 0.1 eV. The transitions between bands are smeared by 0.1 eV, and their lifetimes, which would smooth peaks and dips, are left out.", "A reflectance is a flat surface's at normal incidence, and the colour is that of its mirror reflection in daylight. They and ε are means over polarisations. The film is free-standing and has that mean ε, and the sunlight is AM1.5G. The sphere is far smaller than the wavelength, and a value for a range is a mean over photon energy.", "The lowest plasmon is taken as the first energy at which ε₁ rises through zero with an ε₂ under 2, or under 5 if that zero is sharp. The strongest peak of energy loss can lie far higher. Over 8 eV ε₁ often grazes zero, so the plasmon can be many eV wide, and another zero could have counted. Its energy hasn't been tested against measurement.", "The remaining notes are on the crystal's structure and ground state.", "r²SCAN puts grey tin, the reference for Sn, about 0.1 eV per atom too far below white tin, the metal (against the real difference in Mehl et al., arXiv:2010.07168). So a metal's formation energy can be about 0.1 eV too high for each Sn atom, as our fit to measured intermetallics also finds, with a wide scatter. That changes its energy above the hull only where elemental Sn is a competing phase."], "structure": {"cell": {"a": 3.194, "c": 14.101}, "sites": [["Ta", "2g", 0, 0, 0.3357], ["Ta", "2h", "1/3", "2/3", 0.1693], ["In", "1a", 0, 0, 0], ["Sn", "1d", "1/3", "2/3", 0.5], ["C", "2i", "2/3", "1/3", 0.2521]], "relaxed_in": "r²SCAN", "starting_structure": "a calculated one from the Open Quantum Materials Database"}, "values": {"unscreened_plasma_energy_of_free_electrons_eV": 4.9, "least_unscreened_plasma_energy_over_polarisations_eV": 2.15, "polarisation_of_plasmon_and_onset": "across c", "lowest_plasmon_eV": 19.03, "interband_onset_eV": null, "reflectance_percent": {"450 nm": 43, "550 nm": 46, "633 nm": 50, "650 nm": 53}, "permittivity_at_633_nm": {"ε1": -0.45, "ε2": 16}, "interband_ε2": {"0.5 eV": 56, "0.75 eV": 41, "1 eV": 41, "1.25 eV": 32, "1.5 eV": 21, "2 eV": 15, "3 eV": 15, "5 eV": 12}, "plasmonic_quality_−ε1/ε2_at_633_nm": 0.03, "colour_CIELAB": {"L*": 74, "a*": 2, "b*": 2, "C*": 3}, "sunlight_absorbed_by_an_opaque_piece_percent": 41, "daylight_through_a_10_nm_film_percent": 29, "width_of_hyperbolic_range_eV": 0.0, "absorption_of_a_small_sphere_in_water_um2_per_um3": {"400 to 700 nm": 15, "700 to 1350 nm": 4.9}, "mean_interband_ε2_from_800_to_2500_nm": 37}, "ground_state": {"method": "r²SCAN", "program": "dft", "energy_above_hull_meV_per_atom": 110, "magnetic_order": "none"}, "notes_on_the_results": {"notes": ["The free electrons' plasma energy is 4.90 eV (5.8 across c and 2.1 along c). The plasmon is given for light polarised across c, where the crystal conducts best. That polarisation's ε₁ first rises through zero at 2.02 eV, but with an ε₂ of 11 that is too damped to count as a plasmon. The lowest zero that is sharp, or has little loss, is the plasmon at 19.03 eV.", "For light polarised across c, the ε₂ of the transitions between bands is already over 1 at 0.3 eV, the lowest energy that is looked at, so no onset is given. A clear window, in which it stays under 1 just above the plasmon, is looked for only where the plasmon lies under 5 eV.", "At 633 nm, by axis, ε is −1.8 + 10i across c and 2.2 + 26i along c. Depending on the polarisation, it reflects 47% across c and 57% along c, a contrast of 10 points.", "The absorption of a small sphere of it in water has no strong, clear peak between 0.5 and 5 eV, but rises to 38 μm² per μm³ by 5 eV. The sphere's plasmon needs ε₁ near −3.5 and a small ε₂.", "From 5.02 eV to 6.03 eV, ε₁ is negative for one polarisation and positive for another, and that is the widest of several such stretches. But to count as hyperbolic it has to be larger in size than ε₂ in both, and no such range is 0.05 eV wide. Within that stretch it comes nearest at 5.73 eV, where ε is −1.9 + 11i across c and 2.3 + 13i along c."]}, "run_times": {"this_property": ["r²SCAN single point with independent-particle optics (8 atoms, 588 k-points, 104 bands, k·p interpolation between the k-points): 1.7 min on 4 vCPUs (Intel Xeon)."]}}